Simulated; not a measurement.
{"material": "amorphous Hf₀.₈Al₀.₂O₁.₉ on monolayer WSe₂", "family": "amorphous insulators on monolayer channels", "design": {"channel": "WSe2", "host": "Hf", "guest": "Al", "share": 0.2, "nitrogen": 0}, "what": "one periodic stack of amorphous Hf₀.₈Al₀.₂O₁.₉ and monolayer WSe₂, with two interfaces", "formula": "Al8Hf32W12H8O80Se24", "method": "A stack is periodic, with one perfect trigonal prismatic sheet of 12 formula units between the two faces of a film of the insulator. The film was melted and quenched alone by the learned potential PET-MAD, with every mass set to 25 u, and four hydrogens on each face, which extra anions balance (two H₂O in an oxide). Restraints kept it within 21 Å, the anions apart, and each hydrogen on an anion near its face. That potential, with D3's dispersion, laid the sheet on the film and set the stack's height. Then r²SCAN+rVV10 relaxed its atoms for up to about eight steps at Γ, and r²SCAN at one other k-point lined up the sheet and the film's middle by the potentials at their atoms. The insulator's edges are medians over 6 cells of the glass alone, which PET-MAD quenched and r²SCAN relaxed. They are from PBE0 with 1/ε∞ of exact exchange, in one snapshot of PET-MAD's zero-point and 300 K vibrations. The sheet is cut from the 2H crystal, as r²SCAN+rVV10 relaxes that. Its edges are the free sheet's in HSE06, each moved as spin–orbit coupling moves r²SCAN's. The code is our DFT code, but for the crystal, the spin–orbit shifts and the glass's ε∞, which are VASP's.", "check_against_measurements": {"summary": "This method failed its check, against 20 barriers for holes by photoemission on MoS₂ and WS₂ of one or more layers. A change of insulator was 1.31 eV off (root mean square), where 0.5 was allowed and predicting no change gives 1.28. The values were 1.0 eV off, and the worst, one each of TiO₂ and ZnO, 2.5 eV. Three changes of channel on silica were 0.95 eV off, against 0.57. Six conduction edges by internal photoemission were from 0.4 eV too low to 1.4 eV too high. These figures are from before hydrogen was tethered to the anions in the melt. The channel's gap, which the barrier for electrons subtracts, is unchecked, as are the density, the permittivity and the bonds.", "properties": {}}, "caveats": ["The barriers rest on the dipoles of the film's faces, which the potential and the assumed amount of hydrogen set, and the standard errors leave that out. The potential feels no long-range field, and nothing keeps a film unpolarised. So a stack's barriers are for the film's middle, between faces whose own can differ by 2 eV. An insulator that is grown on a sheet may meet it quite differently, and its screening of the sheet's gap isn't included.", "A stack has a gap if r²SCAN gives it over 0.3 eV at its one k-point. The others are averaged in, and the mean is unsound if they are the majority.", "By our own rule, a cell is partly crystallised if its cations' strongest Bragg peak is over half a perfect crystal's. Glassy ones have 0.15 to 0.4 of it, and some lie between.", "The hybrid's gaps of these glasses can miss those of real films by about 2 eV either way. Silica's is 9.9 eV against a measured 8.9 (Afanas'ev and Stesmans, 2000).", "The quick quench leaves defects in some films, such as molecules of water, or silicon with under four anions."], "this_stack": {"electron_barrier_ev": 1.813, "hole_barrier_ev": 2.814, "r2scan_gap_at_one_k_point_ev": 2.295}, "mean_of_all_stacks": {"electron_barrier_ev": 1.504, "hole_barrier_ev": 3.123, "percent_with_a_gap": 100.0}, "partly_crystallised": false, "strongest_bragg_peak_of_the_cations": 0.366, "closest_pair_across_without_hydrogen": {"atoms": "Se–O", "angstrom": 3.09}, "hydrogens_on_no_anion": 0, "oxygens_with_two_or_more_hydrogens": 0, "quench_ps": 13.8, "structure_from_learned_potential": {"lattice_angstrom": [[11.424, 0.0, 0.0], [-5.712, 9.894, 0.0], [0.0, 0.0, 23.865]], "sites_fractional": [["W", 0.1562, 0.6765, 0.0672], ["Se", 0.8241, 0.3444, 0.9969], ["Se", 0.8228, 0.3432, 0.136], ["W", 0.3216, 0.0095, 0.0664], ["Se", 0.9901, 0.6779, 0.9976], ["Se", 0.9893, 0.6762, 0.1369], ["W", 0.1567, 0.1769, 0.0669], ["Se", 0.8223, 0.8438, 0.9993], ["Se", 0.8226, 0.844, 0.1377], ["W", 0.3229, 0.5106, 0.0674], ["Se", 0.9895, 0.1765, 0.9975], ["Se", 0.9905, 0.1773, 0.1363], ["W", 0.4882, 0.8423, 0.0669], ["Se", 0.157, 0.5105, 0.9973], ["Se", 0.1557, 0.5098, 0.1372], ["W", 0.4892, 0.3448, 0.0664], ["Se", 0.1545, 0.0088, 0.9973], ["Se", 0.1567, 0.0104, 0.1369], ["W", 0.6553, 0.6768, 0.0681], ["Se", 0.3227, 0.3444, 0.997], ["Se", 0.3232, 0.3437, 0.1368], ["W", 0.8231, 0.0107, 0.0675], ["Se", 0.4899, 0.6764, 0.9974], ["Se", 0.4885, 0.6771, 0.1374], ["W", 0.6565, 0.1781, 0.0659], ["Se", 0.3223, 0.8426, 0.9971], ["Se", 0.3225, 0.844, 0.1366], ["W", 0.823, 0.5104, 0.0669], ["Se", 0.4887, 0.1769, 0.9966], ["Se", 0.4888, 0.1775, 0.1345], ["W", 0.9896, 0.8436, 0.0678], ["Se", 0.6569, 0.5121, 0.9974], ["Se", 0.6561, 0.5096, 0.1368], ["W", 0.9902, 0.3438, 0.067], ["Se", 0.6561, 0.0095, 0.9973], ["Se", 0.655, 0.0113, 0.1352], ["Al", 0.1342, 0.7109, 0.5394], ["Hf", 0.5405, 0.2668, 0.301], ["Hf", 0.6401, 0.8559, 0.3383], ["O", 0.5611, 0.7255, 0.7083], ["O", 0.127, 0.3335, 0.5169], ["O", 0.6052, 0.4572, 0.2805], ["O", 0.9682, 0.6535, 0.5733], ["O", 0.4839, 0.8264, 0.6052], ["O", 0.3029, 0.5035, 0.704], ["Hf", 0.7765, 0.1764, 0.2939], ["O", 0.6747, 0.0314, 0.6884], ["O", 0.1296, 0.3046, 0.4012], ["O", 0.9368, 0.5339, 0.4264], ["O", 0.682, 0.0581, 0.471], ["O", 0.6241, 0.225, 0.4411], ["Hf", 0.5217, 0.3265, 0.4474], ["Hf", 0.3514, 0.6208, 0.3515], ["O", 0.6807, 0.0587, 0.3644], ["O", 0.171, 0.6182, 0.6023], ["O", 0.2808, 0.883, 0.3874], ["O", 0.1698, 0.2531, 0.7077], ["O", 0.3256, 0.2834, 0.4604], ["O", 0.3892, 0.237, 0.6987], ["O", 0.1129, 0.7934, 0.4734], ["O", 0.4706, 0.0994, 0.6456], ["Hf", 0.8503, 0.1306, 0.4171], ["Hf", 0.7471, 0.5258, 0.5719], ["Hf", 0.961, 0.9411, 0.3584], ["O", 0.3515, 0.1232, 0.264], ["O", 0.0859, 0.8727, 0.3281], ["O", 0.8054, 0.814, 0.3081], ["O", 0.3281, 0.948, 0.7237], ["O", 0.9377, 0.3267, 0.3627], ["Al", 0.8772, 0.4471, 0.3588], ["Hf", 0.1915, 0.7545, 0.7495], ["O", 0.4346, 0.859, 0.4927], ["O", 0.6535, 0.6376, 0.5977], ["O", 0.9518, 0.2672, 0.2559], ["Hf", 0.0097, 0.0622, 0.6946], ["O", 0.3229, 0.5528, 0.4335], ["Hf", 0.0144, 0.1251, 0.5458], ["Hf", 0.0995, 0.3834, 0.7306], ["O", 0.3219, 0.7417, 0.8014], ["O", 0.399, 0.601, 0.543], ["Hf", 0.8121, 0.2032, 0.6489], ["Hf", 0.4073, 0.6484, 0.7673], ["O", 0.538, 0.4733, 0.6939], ["O", 0.7723, 0.6767, 0.7604], ["O", 0.2074, 0.1591, 0.5509], ["O", 0.5164, 0.4619, 0.5085], ["O", 0.1827, 0.6145, 0.495], ["O", 0.3923, 0.0842, 0.4705], ["O", 0.7304, 0.3203, 0.3255], ["Hf", 0.7156, 0.6097, 0.3294], ["Hf", 0.0303, 0.8398, 0.6185], ["O", 0.6891, 0.1206, 0.5772], ["O", 0.3333, 0.4189, 0.6156], ["O", 0.6187, 0.7724, 0.496], ["O", 0.6213, 0.1742, 0.2455], ["O", 0.5568, 0.6495, 0.3461], ["O", 0.1582, 0.0399, 0.416], ["Hf", 0.0836, 0.7338, 0.3896], ["Hf", 0.5899, 0.3268, 0.6698], ["Hf", 0.6917, 0.67, 0.6859], ["O", 0.6673, 0.497, 0.4019], ["Al", 0.3195, 0.0686, 0.6813], ["O", 0.9638, 0.0718, 0.4616], ["Hf", 0.746, 0.2642, 0.5138], ["O", 0.745, 0.3041, 0.6931], ["Al", 0.3631, 0.6823, 0.4842], ["O", 0.4067, 0.2607, 0.3684], ["Hf", 0.2064, 0.9944, 0.5008], ["O", 0.5209, 0.6341, 0.8248], ["O", 0.0014, 0.9272, 0.5382], ["O", 0.7902, 0.5416, 0.6562], ["O", 0.1578, 0.5992, 0.3744], ["Al", 0.2303, 0.2231, 0.3996], ["O", 0.4729, 0.0868, 0.3465], ["O", 0.0096, 0.3724, 0.6562], ["Hf", 0.274, 0.0334, 0.3454], ["O", 0.1511, 0.0164, 0.6616], ["O", 0.8475, 0.3862, 0.5836], ["O", 0.2061, 0.8829, 0.5694], ["Hf", 0.8272, 0.8582, 0.4836], ["O", 0.5876, 0.3446, 0.5899], ["Hf", 0.3376, 0.6216, 0.6276], ["O", 0.7768, 0.9039, 0.4058], ["Hf", 0.4842, 0.9394, 0.6726], ["O", 0.8048, 0.9692, 0.5452], ["O", 0.1542, 0.147, 0.3276], ["O", 0.8967, 0.5972, 0.3295], ["O", 0.8596, 0.7918, 0.8807], ["Al", 0.3486, 0.3687, 0.6852], ["Al", 0.8118, 0.5826, 0.4488], ["Hf", 0.9787, 0.5342, 0.6482], ["O", 0.9127, 0.0935, 0.3392], ["O", 0.4435, 0.7681, 0.2879], ["Hf", 0.3108, 0.3672, 0.5343], ["O", 0.2192, 0.4627, 0.8028], ["O", 0.0696, 0.5464, 0.7302], ["O", 0.0769, 0.7863, 0.8007], ["O", 0.342, 0.7406, 0.6936], ["Hf", 0.922, 0.8112, 0.8031], ["O", 0.8851, 0.8563, 0.6607], ["O", 0.9694, 0.9868, 0.7704], ["O", 0.4827, 0.8189, 0.3896], ["O", 0.953, 0.131, 0.6245], ["Hf", 0.0996, 0.451, 0.4429], ["Hf", 0.0852, 0.2865, 0.3148], ["Al", 0.5725, 0.6251, 0.5338], ["O", 0.0692, 0.7373, 0.6755], ["O", 0.7, 0.9765, 0.2634], ["O", 0.7746, 0.6651, 0.5048], ["Hf", 0.4957, 0.0031, 0.4206], ["O", 0.2554, 0.458, 0.3035], ["O", 0.92, 0.1884, 0.7326], ["O", 0.7312, 0.4325, 0.4954], ["Hf", 0.6119, 0.9315, 0.5399], ["O", 0.901, 0.7619, 0.4119], ["O", 0.9087, 0.2938, 0.4723], ["H", 0.56, 0.0929, 0.2257], ["H", 0.2971, 0.146, 0.2406], ["H", 0.4432, 0.7426, 0.2494], ["H", 0.7547, 0.9586, 0.238], ["H", 0.8523, 0.1338, 0.7598], ["H", 0.7936, 0.7116, 0.8996], ["H", 0.1978, 0.4882, 0.838], ["H", 0.6075, 0.6431, 0.8162]]}, "structure_after_r2scan": {"lattice_angstrom": [[11.424, 0.0, 0.0], [-5.712, 9.894, 0.0], [0.0, 0.0, 23.865]], "sites_fractional": [["W", 0.2238, 0.7798, 0.0666], ["Se", 0.8908, 0.4469, 0.9965], ["Se", 0.8908, 0.446, 0.1368], ["W", 0.3913, 0.1132, 0.0665], ["Se", 0.057, 0.7794, 0.9965], ["Se", 0.0573, 0.7795, 0.1369], ["W", 0.2249, 0.2808, 0.0657], ["Se", 0.8913, 0.9464, 0.9963], ["Se", 0.8907, 0.9469, 0.1367], ["W", 0.3903, 0.6124, 0.066], ["Se", 0.0581, 0.2806, 0.9957], ["Se", 0.0592, 0.2805, 0.1359], ["W", 0.5575, 0.9461, 0.066], ["Se", 0.2236, 0.6133, 0.9963], ["Se", 0.224, 0.6126, 0.1364], ["W", 0.5572, 0.4469, 0.0665], ["Se", 0.2239, 0.1122, 0.9966], ["Se", 0.224, 0.114, 0.1359], ["W", 0.7245, 0.7798, 0.0663], ["Se", 0.3915, 0.4469, 0.9958], ["Se", 0.3905, 0.4466, 0.1365], ["W", 0.8927, 0.1137, 0.0659], ["Se", 0.5576, 0.7795, 0.9961], ["Se", 0.5565, 0.7788, 0.1358], ["W", 0.7244, 0.2804, 0.0664], ["Se", 0.3905, 0.9462, 0.9964], ["Se", 0.3913, 0.9464, 0.1365], ["W", 0.8908, 0.6131, 0.0668], ["Se", 0.5574, 0.2801, 0.9964], ["Se", 0.5576, 0.281, 0.1362], ["W", 0.0568, 0.9456, 0.0666], ["Se", 0.7242, 0.6127, 0.9967], ["Se", 0.7239, 0.6133, 0.1367], ["W", 0.0574, 0.4463, 0.0663], ["Se", 0.7247, 0.1134, 0.9962], ["Se", 0.7265, 0.1135, 0.135], ["Al", 0.12, 0.6838, 0.5409], ["Hf", 0.5293, 0.2416, 0.3014], ["Hf", 0.6263, 0.8265, 0.3362], ["O", 0.5119, 0.6673, 0.6896], ["O", 0.1166, 0.3062, 0.5165], ["O", 0.5956, 0.4329, 0.2821], ["O", 0.9517, 0.622, 0.5733], ["O", 0.4594, 0.8018, 0.6037], ["O", 0.2728, 0.4666, 0.7057], ["Hf", 0.76, 0.1451, 0.2917], ["O", 0.6464, 0.9961, 0.687], ["O", 0.1232, 0.2789, 0.4024], ["O", 0.9206, 0.504, 0.4293], ["O", 0.6583, 0.0258, 0.4702], ["O", 0.6133, 0.1983, 0.438], ["Hf", 0.5051, 0.2927, 0.4484], ["Hf", 0.3374, 0.5941, 0.3538], ["O", 0.6659, 0.0301, 0.3623], ["O", 0.1598, 0.5928, 0.6061], ["O", 0.2668, 0.8564, 0.3868], ["O", 0.1424, 0.2192, 0.7084], ["O", 0.3061, 0.2392, 0.4649], ["O", 0.3616, 0.203, 0.7028], ["O", 0.1017, 0.768, 0.4748], ["O", 0.4418, 0.0708, 0.646], ["Hf", 0.8291, 0.0956, 0.418], ["Hf", 0.7277, 0.4908, 0.5735], ["Hf", 0.9485, 0.9172, 0.3617], ["O", 0.3405, 0.1016, 0.264], ["O", 0.0688, 0.8441, 0.3298], ["O", 0.7927, 0.788, 0.3107], ["O", 0.2994, 0.9167, 0.7244], ["O", 0.9319, 0.3052, 0.3689], ["Al", 0.8628, 0.4178, 0.3611], ["Hf", 0.1599, 0.7259, 0.751], ["O", 0.4151, 0.8225, 0.4912], ["O", 0.6327, 0.6011, 0.5969], ["O", 0.9391, 0.2439, 0.2588], ["Hf", 0.9814, 0.0291, 0.6926], ["O", 0.3082, 0.5248, 0.4355], ["Hf", 0.9954, 0.0982, 0.5437], ["Hf", 0.0722, 0.349, 0.7316], ["O", 0.2829, 0.7047, 0.8045], ["O", 0.3843, 0.5699, 0.5454], ["Hf", 0.7871, 0.1731, 0.6485], ["Hf", 0.3703, 0.6191, 0.7664], ["O", 0.5156, 0.4369, 0.6973], ["O", 0.7383, 0.6587, 0.7616], ["O", 0.187, 0.1277, 0.5543], ["O", 0.4975, 0.4311, 0.5067], ["O", 0.1601, 0.5792, 0.4978], ["O", 0.3836, 0.055, 0.473], ["O", 0.7209, 0.2915, 0.3249], ["Hf", 0.7031, 0.5835, 0.332], ["Hf", 0.007, 0.8094, 0.6178], ["O", 0.6641, 0.0871, 0.5768], ["O", 0.3191, 0.3881, 0.6183], ["O", 0.6051, 0.7427, 0.4974], ["O", 0.6038, 0.1467, 0.245], ["O", 0.5453, 0.622, 0.3497], ["O", 0.148, 0.0093, 0.4167], ["Hf", 0.0698, 0.706, 0.3914], ["Hf", 0.5615, 0.2898, 0.6708], ["Hf", 0.6656, 0.6319, 0.6836], ["O", 0.6529, 0.4666, 0.4031], ["Al", 0.291, 0.0371, 0.6827], ["O", 0.9535, 0.0391, 0.457], ["Hf", 0.7264, 0.2299, 0.5136], ["O", 0.7133, 0.2643, 0.6941], ["Al", 0.3385, 0.6454, 0.4883], ["O", 0.3923, 0.2338, 0.3702], ["Hf", 0.1953, 0.9709, 0.5022], ["O", 0.5193, 0.6485, 0.8151], ["O", 0.9826, 0.8988, 0.5381], ["O", 0.7688, 0.511, 0.6572], ["O", 0.1463, 0.575, 0.3768], ["Al", 0.2185, 0.1929, 0.4016], ["O", 0.4581, 0.0611, 0.3461], ["O", 0.9865, 0.3398, 0.6576], ["Hf", 0.2577, 0.0049, 0.3438], ["O", 0.1245, 0.9854, 0.6612], ["O", 0.825, 0.351, 0.5853], ["O", 0.1881, 0.8554, 0.5709], ["Hf", 0.8111, 0.8258, 0.483], ["O", 0.5628, 0.3133, 0.5907], ["Hf", 0.3372, 0.5956, 0.6318], ["O", 0.7565, 0.8758, 0.4067], ["Hf", 0.4573, 0.9106, 0.6708], ["O", 0.7898, 0.9491, 0.5397], ["O", 0.1392, 0.1173, 0.3296], ["O", 0.884, 0.5698, 0.3329], ["O", 0.823, 0.7816, 0.8816], ["Al", 0.3233, 0.3346, 0.6884], ["Al", 0.7947, 0.55, 0.4507], ["Hf", 0.9704, 0.5092, 0.647], ["O", 0.8978, 0.0671, 0.3402], ["O", 0.434, 0.7314, 0.2859], ["Hf", 0.2971, 0.3347, 0.5371], ["O", 0.1974, 0.435, 0.8043], ["O", 0.0496, 0.5175, 0.7304], ["O", 0.0407, 0.7532, 0.8015], ["O", 0.3232, 0.7144, 0.698], ["Hf", 0.8904, 0.7867, 0.8053], ["O", 0.8591, 0.8232, 0.6587], ["O", 0.9421, 0.9579, 0.7688], ["O", 0.4681, 0.7939, 0.3862], ["O", 0.9296, 0.101, 0.6221], ["Hf", 0.0822, 0.4157, 0.4444], ["Hf", 0.0729, 0.26, 0.3172], ["Al", 0.5571, 0.5933, 0.5324], ["O", 0.0456, 0.7088, 0.6761], ["O", 0.6889, 0.9483, 0.2606], ["O", 0.7564, 0.632, 0.5061], ["Hf", 0.4787, 0.9724, 0.4184], ["O", 0.2413, 0.4314, 0.3057], ["O", 0.8907, 0.1542, 0.7308], ["O", 0.712, 0.3982, 0.4966], ["Hf", 0.5915, 0.8993, 0.5385], ["O", 0.8843, 0.735, 0.4144], ["O", 0.8923, 0.2533, 0.4767], ["H", 0.5394, 0.067, 0.2247], ["H", 0.2889, 0.1227, 0.238], ["H", 0.432, 0.6992, 0.2484], ["H", 0.7452, 0.9318, 0.2353], ["H", 0.823, 0.0986, 0.758], ["H", 0.7316, 0.7605, 0.8889], ["H", 0.1736, 0.4647, 0.8381], ["H", 0.5959, 0.6406, 0.8018]]}, "definitions": "The barrier for holes is the channel's valence edge less the insulator's, and that for electrons is the insulator's conduction edge less the channel's. By our own rule, the glass's valence edge passes over one filled level for every 20 anions, which in oxides usually puts it 0.2 to 0.7 eV under the highest, and with nitrogen can put it further. Its conduction edge passes over up to as many empty levels that are spread over fewer than ten atoms.", "run_times": ["r²SCAN and HSE06 on the channel in our DFT code, 2 runs (3 to 12 atoms): 24 to 45 s each on 16 vCPUs (AMD EPYC, Intel Xeon).", "melt, quench and vibrations of the glass with PET-MAD, 6 runs (116 atoms): 1,861 to 2,797 s each on 4 vCPUs (AMD EPYC).", "r²SCAN relaxation of the glass in our DFT code, 6 runs (116 atoms): 190 to 754 s each on 16 vCPUs (AMD EPYC, Intel Xeon).", "levels of the glass in our DFT code, once with HSE06 and twice with dielectric-dependent PBE0, 6 runs (116 atoms): 586 to 992 s each on 16 vCPUs (AMD EPYC, Intel Xeon).", "melt and quench of the film with PET-MAD, 16 runs (128 atoms): 2,129 to 2,770 s each on 4 vCPUs (AMD EPYC).", "relaxation of the sheet on the film with PET-MAD and D3, 16 runs (164 atoms): 267 to 908 s each on 4 vCPUs (AMD EPYC, Intel Xeon).", "r²SCAN+rVV10 relaxation of the stack in our DFT code, 16 runs (164 atoms): 98 to 241 s each on 16 vCPUs (AMD EPYC, Intel Xeon)."]}